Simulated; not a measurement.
{"formula": "KHgCl3", "space_group": "C2/m", "property": "spin–orbit splittings at the band edges", "method": {"name": "r²SCAN with spin–orbit coupling", "program": "dft", "known_error": "In our tests on 11 semiconductors with no atom heavier than tellurium, r²SCAN's split-off energies were typically 5% under the measured ones (in Carrier and Wei, arXiv:cond-mat/0403409), while its gaps are usually too narrow, and its spin splittings have had only one test against measurement (Sakano et al., arXiv:1205.3005)."}, "notes": ["The bands, and so the gap, were made self-consistent with spin–orbit coupling, with no atom moved.", "The crystal has an inversion, which with time reversal keeps every level twofold, so no band's spins are split.", "The remaining notes are on the crystal's structure and ground state.", "The gap of a halide in r²SCAN+rVV10 is typically 25 to 35% too narrow, by our tests."], "caution": "The crystal's structure or ground state is in some doubt; see the notes after the results.", "structure": {"cell": {"a": 13.366, "b": 9.768, "c": 4.328, "beta": 92.7}, "sites": [["K", "4i", 0.2293, 0, 0.2248], ["Hg", "4g", 0, 0.2961, 0], ["Cl", "4i", 0.394, 0, 0.7447], ["Cl", "8j", 0.1352, 0.1996, 0.7135]], "relaxed_in": "r²SCAN+rVV10", "starting_structure": "a calculated one from the Alexandria database"}, "values": {"r²SCAN_gap_without_the_coupling_eV": 3.1, "r²SCAN_gap_with_the_coupling_eV": 3.08, "valence_top_at": "Γ", "conduction_bottom_at": "Γ", "valence_spin_splitting_meV": 0, "valence_spin_splitting_coefficient_α_eV_Å": 0, "conduction_spin_splitting_meV": 0, "conduction_spin_splitting_coefficient_α_eV_Å": 0}, "ground_state": {"method": "r²SCAN+rVV10", "program": "dft", "energy_above_hull_meV_per_atom": 37, "magnetic_order": "none"}, "notes_on_the_results": {"notes": ["Without the coupling, neither edge is a threefold level that lies clear of the other bands, so no split-off energy is given.", "The remaining notes are on the crystal's structure and ground state.", "The crystal lies 37 meV per atom above another structure of this formula, one built by analogy with a form of KCdCl₃, in space group Pnma."]}, "run_times": {"this_property": ["r²SCAN single point, 2 runs (10 atoms): 11 s (36 k-points) and 22 s (144 k-points) on 4 vCPUs (Intel Xeon).", "r²SCAN single point with band energies (10 atoms, 36 k-points, bands at 85 k-points): 9 s on 16 vCPUs (Intel Xeon).", "r²SCAN single point with band energies (10 atoms, 36 k-points, bands at 5 k-points): 18 s on 4 vCPUs (Intel Xeon).", "r²SCAN+SOC single point with band energies (10 atoms, 36 k-points, with a search for the band edges over many further k-points): 18 s on 16 vCPUs (Intel Xeon).", "Together these used 11 vCPU-minutes."]}}